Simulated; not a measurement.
{"material": "amorphous SiO₂/largely crystalline HfO₂ with an oxide layer of 75% Zr and 25% Pb", "family": "dipole layers between amorphous silica and largely crystalline hafnia", "design": {"dopant": "Zr", "codopant": "Pb", "share": 25}, "added_cations_1e14_per_cm2": {"Pb": 1.81, "Zr": 5.44}, "method": "Learned potentials made this structure. NEP89 quenched the two films, and PET-MAD relaxed them, and then, with every mass set to 25 u, melted the middle of the stack at 5000 K, held it at 3200 K for 4.5 ps, cooled it to 1400 K in 9 ps and then to 100 K, and relaxed it. r²SCAN at 500 eV (PAW, Γ point, dipole correction) then relaxed it for up to 12 steps, towards 0.12 eV/Å. Atoms tagged 0 stayed where the potentials put them, and those tagged 2 moved as one body. The undoped stacks' and crystalline oxides' values were calculated beforehand in the DFT code, with the same PAW files. A threshold shift is the vacuum step of a blank, which is the same stack with a layer of HfO₂, less this stack's.", "check_against_measurements": "This method missed its check: for six elements, differences between mean shifts were 0.32 V off, where 0.25 was allowed and predicting no change gives 0.44. That supports a large change's direction, and not its size. The other quantities are unchecked. No measured shift was compared for Pb. No measured shift was compared for Zr.", "limits": "There is no silicon channel, gate metal or fixed charge, and the layer was put at the interface by hand. The potentials have no explicit long-range electrostatics. PET-MAD's energies favour large dipoles more than r²SCAN's do, so it probably exaggerates differences between layers. The slab's free faces can set its gap. The melt's height is fixed by an assumed volume for each oxide, which the added thickness mostly repeats.", "note": "This is one small glass. Its step scatters from glass to glass by 0.6 to 1.2 V, depending on the layer, so only the mean of many is a prediction. A state's shares are as the DFT code divides it among the atoms, and another division would give other shares.", "zero_of_the_shifts": "The blank only adds HfO₂ to HfO₂, which should shift nothing, yet its vacuum step lies 0.26 ± 0.05 V from that of the stack with no layer, for an unknown cause. So the zero of these shifts is unsure by about that much, and those from the blank were mostly more negative than the measured ones. This layer's mean shift is negative from the blank and positive from the stack with no layer, so the calculation doesn't show which way it moves a threshold.", "threshold_shift_of_all_cells_V": {"mean": -0.246, "standard_error": 0.059, "cells": 128, "mean_from_the_stack_with_no_layer": 0.019}, "r2SCAN": {"vacuum_step_hafnia_less_silica_eV": -0.693, "slab_gap_eV": 4.004, "highest_filled_state_shares": {"Si": 0.01, "O": 0.84, "Hf": 0.02, "Zr": 0.01, "Pb": 0.12}, "lowest_empty_state_shares": {"Si": 0.0, "O": 0.35, "Hf": 0.17, "Zr": 0.45, "Pb": 0.02}, "threshold_shift_V": -0.835, "largest_force_left_eV_per_angstrom": 0.114, "dopants": {"Pb": {"effective_coordination_number": 3.65, "oxygen_bond_angstrom": 2.414, "share_of_its_oxygens_on_Si": 0.29, "share_of_its_oxygens_on_Hf": 0.14}, "Zr": {"effective_coordination_number": 5.85, "oxygen_bond_angstrom": 2.131, "share_of_its_oxygens_on_Si": 0.04, "share_of_its_oxygens_on_Hf": 0.79}}, "Si_O_Si_bridges": 46, "oxygens_on_one_Si": 4, "O_O_bonds": 0}, "structure_from_the_learned_potentials": {"cell_angstrom": [10.5, 10.5, 29.0], "elements": "Si O O O O O O O O O Si O Si O O Si Si Si O O O O Si O O O O O Si O O Si O O O Si Si O O O O O O O O Si O Si O O Si Si Si O Si Si Si Si O O Si O O Si O O O Si O O Si O O O Hf Hf Hf O O Hf Hf O O O O Hf O O O Hf O O Hf O O O Hf O O Hf Hf Hf O Hf O O O O Hf O Hf O O O Hf Hf O O O O Hf O Hf O Hf O O O O Hf O O O O O O O Hf O O O O Hf Hf Zr O Pb Zr O O O O O O Zr Zr Pb O O O Zr O O Zr O O", "tags": "1011111110001011000010010010010011111100010010001011111110001100110001112112111111112222111212121212212112212222211121222121221212221121112112221111111111111111111111", "positions_angstrom": [[6.209, 3.851, 11.399], [1.604, 3.578, 8.509], [8.946, 1.622, 9.543], [10.202, 3.545, 10.598], [0.71, 5.677, 9.912], [7.996, 9.681, 9.772], [7.295, 10.177, 12.364], [5.96, 4.532, 9.94], [5.434, 9.706, 10.543], [5.848, 6.997, 8.872], [1.526, 3.075, 6.976], [8.261, 9.441, 5.245], [9.126, 2.387, 10.942], [1.726, 1.472, 6.911], [10.061, 7.27, 11.746], [0.779, 7.954, 12.634], [8.939, 3.014, 5.891], [4.393, 4.19, 6.918], [9.164, 0.213, 7.368], [5.529, 4.785, 5.86], [3.82, 1.277, 9.994], [5.599, 0.946, 6.074], [9.341, 0.075, 5.75], [0.729, 9.618, 12.533], [7.541, 5.536, 7.429], [2.897, 3.779, 6.312], [4.83, 2.922, 11.741], [0.413, 10.182, 5.488], [8.28, 0.438, 8.688], [2.194, 7.463, 12.051], [4.138, 5.215, 8.151], [7.196, 8.347, 5.877], [3.917, 6.104, 10.598], [6.994, 7.74, 11.51], [0.864, 0.195, 10.112], [0.867, 0.548, 11.711], [1.424, 9.374, 9.332], [6.356, 5.162, 12.394], [1.435, 9.415, 7.728], [3.192, 10.084, 5.84], [8.231, 4.339, 5.188], [9.986, 1.414, 11.978], [5.116, 2.912, 7.614], [6.744, 0.899, 8.403], [8.65, 6.708, 9.458], [7.1, 5.345, 5.87], [7.702, 2.66, 6.915], [7.386, 6.855, 8.373], [2.938, 9.231, 9.911], [7.171, 6.848, 5.189], [1.088, 4.096, 9.955], [4.955, 5.722, 9.431], [3.348, 2.316, 11.161], [7.641, 2.994, 11.429], [4.209, 10.221, 9.643], [10.133, 6.895, 10.136], [6.949, 9.354, 11.027], [1.708, 10.411, 6.472], [7.702, 8.119, 7.407], [9.097, 1.572, 5.099], [6.286, 6.804, 12.683], [3.195, 5.248, 13.122], [4.488, 10.1, 8.069], [6.295, 1.896, 7.212], [0.408, 8.169, 9.554], [2.293, 1.356, 12.065], [5.653, 8.899, 5.895], [4.717, 10.113, 6.46], [10.487, 3.394, 6.402], [2.406, 3.604, 10.815], [3.473, 6.488, 12.119], [4.734, 7.293, 12.737], [4.733, 5.998, 23.9], [1.272, 6.252, 20.149], [1.266, 7.126, 15.977], [6.171, 9.501, 22.374], [5.539, 4.28, 19.549], [8.889, 6.621, 19.518], [4.593, 7.664, 17.953], [2.314, 0.622, 19.802], [3.276, 7.34, 19.63], [0.844, 1.86, 15.523], [7.563, 0.72, 18.738], [5.101, 0.295, 17.755], [2.291, 6.0, 23.849], [0.921, 2.5, 22.369], [9.983, 9.499, 23.9], [5.057, 0.75, 22.082], [6.099, 6.165, 20.198], [0.395, 3.322, 16.735], [0.824, 9.689, 20.246], [10.306, 7.75, 22.086], [7.239, 7.866, 19.681], [5.058, 7.749, 22.087], [8.846, 10.392, 15.726], [10.307, 4.25, 22.084], [5.612, 0.724, 19.639], [2.291, 2.5, 23.842], [7.134, 8.493, 17.729], [8.837, 4.248, 23.477], [6.174, 2.499, 22.379], [1.778, 4.216, 19.6], [9.983, 5.999, 23.9], [10.472, 7.922, 19.222], [8.846, 9.083, 20.057], [5.057, 4.248, 22.086], [2.332, 0.747, 21.887], [5.35, 5.229, 15.665], [0.922, 6.0, 22.374], [2.291, 9.503, 23.847], [3.585, 4.247, 23.475], [7.542, 2.502, 23.856], [7.585, 4.245, 21.893], [3.732, 3.031, 15.357], [8.931, 5.432, 17.887], [3.395, 4.969, 15.059], [7.584, 0.755, 21.893], [6.186, 2.547, 20.315], [7.584, 7.749, 21.892], [4.732, 9.499, 23.898], [3.585, 0.748, 23.472], [3.63, 5.241, 19.477], [6.171, 5.998, 22.376], [0.063, 4.408, 18.545], [3.586, 7.748, 23.476], [7.542, 9.503, 23.847], [3.528, 9.473, 19.604], [2.335, 4.251, 21.888], [6.114, 9.417, 20.321], [8.836, 7.749, 23.476], [9.985, 2.498, 23.897], [10.306, 0.749, 22.082], [5.11, 3.399, 17.746], [7.258, 4.333, 18.46], [4.732, 2.497, 23.901], [3.858, 1.831, 19.502], [1.114, 2.362, 20.266], [9.432, 0.409, 19.461], [7.542, 6.0, 23.849], [0.538, 7.462, 14.144], [1.56, 9.149, 16.039], [2.334, 7.749, 21.892], [0.922, 9.5, 22.372], [8.837, 0.749, 23.477], [7.131, 10.435, 16.809], [6.532, 1.86, 15.901], [5.14, 0.796, 14.2], [3.688, 1.984, 17.07], [3.29, 7.001, 15.715], [10.22, 6.957, 17.311], [7.457, 6.096, 16.647], [6.008, 9.294, 15.53], [8.94, 3.907, 16.412], [10.177, 1.606, 17.916], [5.966, 7.281, 16.208], [0.276, 0.198, 16.434], [8.461, 8.934, 13.828], [2.221, 3.266, 17.826], [3.663, 0.3, 15.747], [6.884, 7.145, 14.142], [6.693, 3.855, 16.494], [10.069, 9.599, 18.06], [1.44, 5.009, 15.815], [3.392, 9.32, 17.174], [1.98, 7.837, 18.225], [2.192, 0.461, 17.785]]}, "structure_after_r2SCAN": {"cell_angstrom": [10.5, 10.5, 29.0], "elements": "Si O O O O O O O O O Si O Si O O Si Si Si O O O O Si O O O O O Si O O Si O O O Si Si O O O O O O O O Si O Si O O Si Si Si O Si Si Si Si O O Si O O Si O O O Si O O Si O O O Hf Hf Hf O O Hf Hf O O O O Hf O O O Hf O O Hf O O O Hf O O Hf Hf Hf O Hf O O O O Hf O Hf O O O Hf Hf O O O O Hf O Hf O Hf O O O O Hf O O O O O O O Hf O O O O Hf Hf Zr O Pb Zr O O O O O O Zr Zr Pb O O O Zr O O Zr O O", "tags": "1011111110001011000010010010010011111100010010001011111110001100110001112112111111112222111212121212212112212222211121222121221212221121112112221111111111111111111111", "positions_angstrom": [[6.223, 3.897, 11.373], [1.604, 3.578, 8.509], [8.925, 1.645, 9.532], [10.202, 3.568, 10.563], [0.714, 5.707, 9.879], [8.02, 9.68, 9.734], [7.317, 10.271, 12.281], [5.971, 4.544, 9.904], [5.442, 9.746, 10.518], [5.848, 6.997, 8.872], [1.526, 3.075, 6.976], [8.261, 9.441, 5.245], [9.125, 2.417, 10.924], [1.726, 1.472, 6.911], [10.099, 7.275, 11.745], [0.822, 8.007, 12.592], [8.939, 3.014, 5.891], [4.393, 4.19, 6.918], [9.164, 0.213, 7.368], [5.529, 4.785, 5.86], [3.842, 1.328, 9.975], [5.599, 0.946, 6.074], [9.341, 0.075, 5.75], [0.75, 9.664, 12.453], [7.541, 5.536, 7.429], [2.897, 3.779, 6.312], [4.837, 2.982, 11.716], [0.413, 10.182, 5.488], [8.28, 0.438, 8.688], [2.234, 7.527, 11.997], [4.138, 5.215, 8.151], [7.196, 8.347, 5.877], [3.92, 6.142, 10.556], [7.042, 7.796, 11.42], [0.856, 0.264, 10.057], [0.876, 0.6, 11.662], [1.42, 9.413, 9.332], [6.389, 5.23, 12.33], [1.435, 9.415, 7.728], [3.192, 10.084, 5.84], [8.231, 4.339, 5.188], [9.992, 1.45, 11.953], [5.116, 2.912, 7.614], [6.744, 0.899, 8.403], [8.662, 6.716, 9.444], [7.1, 5.345, 5.87], [7.702, 2.66, 6.915], [7.386, 6.855, 8.373], [2.929, 9.293, 9.923], [7.171, 6.848, 5.189], [1.091, 4.128, 9.943], [4.958, 5.731, 9.416], [3.354, 2.366, 11.138], [7.648, 3.034, 11.424], [4.21, 10.263, 9.639], [10.139, 6.921, 10.133], [6.963, 9.403, 10.981], [1.708, 10.411, 6.472], [7.702, 8.119, 7.407], [9.097, 1.572, 5.099], [6.347, 6.879, 12.6], [3.294, 5.335, 13.069], [4.488, 10.1, 8.069], [6.295, 1.896, 7.212], [0.404, 8.214, 9.572], [2.291, 1.403, 12.017], [5.653, 8.899, 5.895], [4.717, 10.113, 6.46], [10.487, 3.394, 6.402], [2.412, 3.654, 10.8], [3.526, 6.575, 12.07], [4.802, 7.385, 12.644], [5.034, 6.245, 23.724], [1.565, 6.507, 19.972], [1.534, 7.349, 15.893], [6.473, 9.748, 22.197], [5.834, 4.516, 19.39], [9.162, 6.848, 19.369], [4.874, 7.89, 17.78], [2.604, 0.847, 19.623], [3.575, 7.565, 19.427], [1.138, 2.078, 15.363], [7.86, 0.944, 18.557], [5.405, 0.499, 17.581], [2.593, 6.247, 23.672], [1.223, 2.748, 22.192], [10.285, 9.747, 23.724], [5.358, 0.998, 21.906], [6.364, 6.424, 20.026], [0.664, 3.518, 16.593], [1.108, 9.938, 20.075], [10.607, 7.998, 21.909], [7.529, 8.103, 19.515], [5.36, 7.996, 21.91], [9.131, 10.617, 15.563], [10.609, 4.498, 21.908], [5.926, 0.961, 19.459], [2.593, 2.748, 23.665], [7.415, 8.702, 17.564], [9.139, 4.496, 23.301], [6.476, 2.747, 22.202], [2.066, 4.449, 19.419], [10.285, 6.247, 23.723], [10.754, 8.144, 19.08], [9.141, 9.316, 19.883], [5.359, 4.496, 21.909], [2.634, 0.995, 21.71], [5.587, 5.449, 15.612], [1.224, 6.248, 22.198], [2.593, 9.751, 23.67], [3.886, 4.495, 23.298], [7.844, 2.75, 23.68], [7.887, 4.493, 21.717], [4.064, 3.228, 15.21], [9.219, 5.659, 17.738], [3.632, 5.159, 14.997], [7.886, 1.002, 21.717], [6.474, 2.786, 20.147], [7.886, 7.997, 21.716], [5.034, 9.746, 23.721], [3.887, 0.995, 23.295], [3.918, 5.468, 19.279], [6.473, 6.246, 22.199], [0.361, 4.647, 18.39], [3.888, 7.996, 23.299], [7.843, 9.75, 23.67], [3.801, 9.691, 19.417], [2.636, 4.499, 21.711], [6.404, 9.658, 20.147], [9.138, 7.996, 23.3], [10.287, 2.746, 23.721], [10.607, 0.996, 21.906], [5.424, 3.576, 17.609], [7.531, 4.603, 18.311], [5.034, 2.744, 23.724], [4.155, 2.035, 19.311], [1.421, 2.6, 20.09], [9.739, 0.634, 19.282], [7.844, 6.248, 23.672], [0.626, 7.588, 14.122], [1.843, 9.375, 15.83], [2.636, 7.997, 21.715], [1.224, 9.747, 22.196], [9.139, 0.997, 23.3], [7.413, 10.657, 16.641], [6.84, 2.077, 15.738], [5.414, 1.07, 14.011], [3.99, 2.177, 16.914], [3.549, 7.214, 15.566], [10.482, 7.196, 17.196], [7.769, 6.299, 16.449], [6.385, 9.489, 15.314], [9.222, 4.107, 16.293], [10.485, 1.831, 17.758], [6.243, 7.472, 16.081], [0.552, 0.404, 16.248], [8.524, 9.088, 13.762], [2.524, 3.486, 17.658], [3.983, 0.502, 15.576], [6.997, 7.237, 14.016], [6.982, 4.078, 16.345], [10.38, 9.828, 17.893], [1.707, 5.23, 15.73], [3.663, 9.541, 16.989], [2.26, 8.056, 18.028], [2.487, 0.685, 17.6]]}, "run_times": ["melt and quench of 2 cells with the learned potential PET-MAD, 64 runs (166 atoms): 2,293 to 5,320 s each on 4 vCPUs (AMD EPYC, Intel Xeon).", "r²SCAN relaxation, 128 runs (166 atoms): 128 to 1,080 s each on 16 vCPUs (AMD EPYC, Intel Xeon).", "HSE06 single point, 4 runs (166 atoms): 468 to 737 s each on 16 vCPUs (AMD EPYC, Intel Xeon)."]}